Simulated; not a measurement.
{"series": "Ions by the loss of I from SiBrIX, in the gas", "what_changes": "the ligand X", "about": "These values are gathered from the members' own records, and the series may have further members that aren't given here. A pair of members is compared in the methods that have both. The methods disagree on it if two put it in opposite orders, each by more than any stated margin, and it's otherwise too close to tell if one is within that margin. Signs are counted likewise. A percentage is null where the mean size is within the margin. Agreement between methods doesn't show that they're right.", "quantities": [{"quantity": "the threshold at 0 K of dissociative attachment, with the electron on what is lost, in eV", "methods_and_checks": ["A threshold is the least energy that an electron has to bring for the parts at rest, with no barrier or resonance calculated, and a negative one means that the step gives out energy. Single points in PySCF, in a triple-zeta basis with diffuse functions (quadruple zeta for CCSD(T)), on ωB97X-D3(BJ) structures, with a shared spin–orbit shift and, unless the value is vertical, zero-point energy. A member may never have been made. Each ion has the lowest form that any start reached. Other isomers weren't searched for, and may lie lower. Thresholds of attachment aren't checked against measurements."], "members": [{"member": "e⁻ + SiHBrI → SiHBr + I⁻ (X = H)", "ωB97M-V": -1.22, "PBE0-D3(BJ)": -0.83, "r²SCAN-D4": -0.77, "B2GP-PLYP-D3(BJ)": -0.95, "CCSD(T)": -1.14}, {"member": "e⁻ + SiFBrI → SiFBr + I⁻ (X = F)", "ωB97M-V": -1.82, "PBE0-D3(BJ)": -1.42, "r²SCAN-D4": -1.36, "B2GP-PLYP-D3(BJ)": -1.54, "CCSD(T)": -1.71}, {"member": "e⁻ + SiClBrI → SiClBr + I⁻ (X = Cl)", "ωB97M-V": -1.71, "PBE0-D3(BJ)": -1.33, "r²SCAN-D4": -1.29, "B2GP-PLYP-D3(BJ)": -1.43, "CCSD(T)": -1.61}], "agreement": {"margin": 0.05, "all methods": {"on_each_member's_sign": {"agree": 3, "disagree": 0}, "on_each_pair's_order": {"agree": 3, "disagree": 0}}, "PBE0-D3(BJ) against ωB97M-V": {"on_each_member's_sign": {"agree": 3, "disagree": 0}, "on_each_pair's_order": {"agree": 3, "disagree": 0}, "mean_difference": 0.39, "mean_absolute_difference_as_percent_of_the_mean_size": 24.6, "mean_absolute_difference_in_changes_between_members_as_percent_of_their_mean_size": 3.3}, "r²SCAN-D4 against ωB97M-V": {"on_each_member's_sign": {"agree": 3, "disagree": 0}, "on_each_pair's_order": {"agree": 3, "disagree": 0}, "mean_difference": 0.443, "mean_absolute_difference_as_percent_of_the_mean_size": 28.0, "mean_absolute_difference_in_changes_between_members_as_percent_of_their_mean_size": 6.7}, "B2GP-PLYP-D3(BJ) against ωB97M-V": {"on_each_member's_sign": {"agree": 3, "disagree": 0}, "on_each_pair's_order": {"agree": 3, "disagree": 0}, "mean_difference": 0.277, "mean_absolute_difference_as_percent_of_the_mean_size": 17.5, "mean_absolute_difference_in_changes_between_members_as_percent_of_their_mean_size": 1.7}, "CCSD(T) against ωB97M-V": {"on_each_member's_sign": {"agree": 3, "disagree": 0}, "on_each_pair's_order": {"agree": 3, "disagree": 0}, "mean_difference": 0.0967, "mean_absolute_difference_as_percent_of_the_mean_size": 6.1, "mean_absolute_difference_in_changes_between_members_as_percent_of_their_mean_size": 5.0}}}, {"quantity": "the threshold at 0 K of dissociative ionisation, in eV", "methods_and_checks": ["A threshold is the least energy that an electron has to bring for the parts at rest, with no barrier or resonance calculated, and a negative one means that the step gives out energy. Single points in PySCF, in a triple-zeta basis with diffuse functions (quadruple zeta for CCSD(T)), on ωB97X-D3(BJ) structures, with a shared spin–orbit shift and, unless the value is vertical, zero-point energy. A member may never have been made. Each ion has the lowest form that any start reached. Other isomers weren't searched for, and may lie lower. The check that follows covers only the members that are marked as within it. On 16 measured thresholds of dissociative ionisation (of halomethanes, three hydrides and three carbonyls), ωB97M-V is off by a mean of 0.25 eV (2.1%), which passes the limit of 3% that was set beforehand, as do its trends."], "members": [{"member": "e⁻ + SiHBrI → SiHBr⁺ + I + 2 e⁻ (X = H)", "ωB97M-V": 10.72, "PBE0-D3(BJ)": 11.0, "r²SCAN-D4": 10.99, "B2GP-PLYP-D3(BJ)": 10.84, "CCSD(T)": 10.84}, {"member": "e⁻ + SiFBrI → SiFBr⁺ + I + 2 e⁻ (X = F)", "ωB97M-V": 10.98, "PBE0-D3(BJ)": 11.27, "r²SCAN-D4": 11.24, "B2GP-PLYP-D3(BJ)": 11.12, "CCSD(T)": 11.1}, {"member": "e⁻ + SiClBrI → SiClBr⁺ + I + 2 e⁻ (X = Cl)", "ωB97M-V": 10.65, "PBE0-D3(BJ)": 10.92, "r²SCAN-D4": 10.87, "B2GP-PLYP-D3(BJ)": 10.79, "CCSD(T)": 10.76}], "agreement": {"margin": 0.05, "all methods": {"on_each_member's_sign": {"agree": 3, "disagree": 0}, "on_each_pair's_order": {"agree": 2, "disagree": 0, "too_close_to_tell": 1}}, "PBE0-D3(BJ) against ωB97M-V": {"on_each_member's_sign": {"agree": 3, "disagree": 0}, "on_each_pair's_order": {"agree": 3, "disagree": 0}, "mean_difference": 0.28, "mean_absolute_difference_as_percent_of_the_mean_size": 2.6, "mean_absolute_difference_in_changes_between_members_as_percent_of_their_mean_size": 6.1}, "r²SCAN-D4 against ωB97M-V": {"on_each_member's_sign": {"agree": 3, "disagree": 0}, "on_each_pair's_order": {"agree": 3, "disagree": 0}, "mean_difference": 0.25, "mean_absolute_difference_as_percent_of_the_mean_size": 2.3, "mean_absolute_difference_in_changes_between_members_as_percent_of_their_mean_size": 15.2}, "B2GP-PLYP-D3(BJ) against ωB97M-V": {"on_each_member's_sign": {"agree": 3, "disagree": 0}, "on_each_pair's_order": {"agree": 2, "disagree": 0, "too_close_to_tell": 1}, "mean_difference": 0.133, "mean_absolute_difference_as_percent_of_the_mean_size": 1.2, "mean_absolute_difference_in_changes_between_members_as_percent_of_their_mean_size": 6.1}, "CCSD(T) against ωB97M-V": {"on_each_member's_sign": {"agree": 3, "disagree": 0}, "on_each_pair's_order": {"agree": 3, "disagree": 0}, "mean_difference": 0.117, "mean_absolute_difference_as_percent_of_the_mean_size": 1.1, "mean_absolute_difference_in_changes_between_members_as_percent_of_their_mean_size": 3.0}}}, {"quantity": "the threshold at 0 K of dissociative attachment, with the electron on what remains, in eV", "methods_and_checks": ["A threshold is the least energy that an electron has to bring for the parts at rest, with no barrier or resonance calculated, and a negative one means that the step gives out energy. Single points in PySCF, in a triple-zeta basis with diffuse functions (quadruple zeta for CCSD(T)), on ωB97X-D3(BJ) structures, with a shared spin–orbit shift and, unless the value is vertical, zero-point energy. A member may never have been made. Each ion has the lowest form that any start reached. Other isomers weren't searched for, and may lie lower. Thresholds of attachment aren't checked against measurements."], "members": [{"member": "e⁻ + SiHBrI → SiHBr⁻ + I (X = H)", "ωB97M-V": 0.51, "PBE0-D3(BJ)": 0.72, "r²SCAN-D4": 0.73, "B2GP-PLYP-D3(BJ)": 0.7, "CCSD(T)": 0.51}, {"member": "e⁻ + SiFBrI → SiFBr⁻ + I (X = F)", "ωB97M-V": 0.27, "PBE0-D3(BJ)": 0.49, "r²SCAN-D4": 0.55, "B2GP-PLYP-D3(BJ)": 0.46, "CCSD(T)": 0.31}, {"member": "e⁻ + SiClBrI → SiClBr⁻ + I (X = Cl)", "ωB97M-V": -0.01, "PBE0-D3(BJ)": 0.21, "r²SCAN-D4": 0.24, "B2GP-PLYP-D3(BJ)": 0.17, "CCSD(T)": 0.01}], "agreement": {"margin": 0.05, "all methods": {"on_each_member's_sign": {"agree": 2, "disagree": 0, "too_close_to_tell": 1}, "on_each_pair's_order": {"agree": 3, "disagree": 0}}, "PBE0-D3(BJ) against ωB97M-V": {"on_each_member's_sign": {"agree": 2, "disagree": 0, "too_close_to_tell": 1}, "on_each_pair's_order": {"agree": 3, "disagree": 0}, "mean_difference": 0.217, "mean_absolute_difference_as_percent_of_the_mean_size": 82.3, "mean_absolute_difference_in_changes_between_members_as_percent_of_their_mean_size": 1.9}, "r²SCAN-D4 against ωB97M-V": {"on_each_member's_sign": {"agree": 2, "disagree": 0, "too_close_to_tell": 1}, "on_each_pair's_order": {"agree": 3, "disagree": 0}, "mean_difference": 0.25, "mean_absolute_difference_as_percent_of_the_mean_size": 94.9, "mean_absolute_difference_in_changes_between_members_as_percent_of_their_mean_size": 11.5}, "B2GP-PLYP-D3(BJ) against ωB97M-V": {"on_each_member's_sign": {"agree": 2, "disagree": 0, "too_close_to_tell": 1}, "on_each_pair's_order": {"agree": 3, "disagree": 0}, "mean_difference": 0.187, "mean_absolute_difference_as_percent_of_the_mean_size": 70.9, "mean_absolute_difference_in_changes_between_members_as_percent_of_their_mean_size": 1.9}, "CCSD(T) against ωB97M-V": {"on_each_member's_sign": {"agree": 2, "disagree": 0, "too_close_to_tell": 1}, "on_each_pair's_order": {"agree": 3, "disagree": 0}, "mean_difference": 0.02, "mean_absolute_difference_as_percent_of_the_mean_size": 7.6, "mean_absolute_difference_in_changes_between_members_as_percent_of_their_mean_size": 7.7}}}]}